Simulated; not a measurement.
{"formula": "Fr3Mn2O8", "space_group": "R-3m", "property": "orbital make-up of the electronic states", "method": {"name": "r²SCAN+U (U = 1.7 eV on Mn), with Löwdin's projections of the states", "program": "our DFT code", "known_error": "In our tests on eleven compounds of Cr to Ni, VASP's U, which acts on other orbitals than our DFT code's, gave the d states 1 to 9 points more of the valence edge, in one made the lowest empty state another band's, and moved the d states' centre up by up to 0.4 eV and the anion's p down by up to 0.6 in the five where those were compared, while another choice of orbitals often changes a share by 10 to 60% of itself."}, "notes": ["Our DFT code projects the states on free atoms' orbitals, made orthogonal by Löwdin's method, and our own script averages over energy, so counts and shares are approximate.", "A shell's centre is the mean energy of the middle 80% of its filled states, over all its element's atoms, and its marks are the means around their 10% and 90% points. Its count includes its share of the bonds, so a formally empty shell has one too.", "What a shell has below the lowest energy that is counted, as in the 2s bands of N, O and F, is left out, so its count can be short.", "Energies are from the Fermi level, and states are counted down to −12 eV. A shell may have gaps between its marks, so its centre is a mean and needn't be a level. Weight in a distant band can pull a mark far out, and the centre too.", "The U lowers the filled states of the shell that it acts on and raises the empty ones, so these figures depend on its size.", "Densities of states are of both spins, and are converged to about 5%, except beside narrow peaks and in dips. Those at the Fermi level are averaged over about 0.1 eV, so beside a steep edge they take in its tail.", "The empty d shell of Fr isn't projected on, though those of Ca, Sr and Ba are. So the other atoms' figures take in part of that weight, and can read up to about a fifth higher than they would beside one of those three.", "The rest of the states lies in shells that aren't named, such as most elements' outer s, or in no orbital, as between the atoms. Most metals' empty p shells aren't projected on, so their neighbours' counts and shares take in part of that weight.", "The values leave out spin–orbit coupling.", "The remaining notes are on the crystal's structure and ground state.", "Nearly all the compounds of Fr from which the hull is built are copies of like elements' compounds, so a missing competing phase is likelier than usual.", "r²SCAN+U can choose the wrong magnetic order, or give one to a crystal that really has none."], "caution": "The crystal's structure or ground state is in some doubt; see the notes after the results.", "values": {"filled_shells": {"Mn 3d": {"electrons_per_atom": 4.8, "centre_eV": -5.62, "lower_mark_eV": -6.7, "upper_mark_eV": -4.3}, "O 2p": {"electrons_per_atom": 4.7, "centre_eV": -3.68, "lower_mark_eV": -6.1, "upper_mark_eV": -2.1}}, "states_at_the_fermi_level_per_eV_per_atom": 0.53, "mean_states_per_eV_per_atom_in_ranges_from_the_fermi_level": {"−1.5 to 0 eV": 0.051, "−0.3 to 0 eV": 0.26, "0 to 0.3 eV": 0.3, "0 to 1.5 eV": 0.32}, "shares_at_the_fermi_level_percent": {"O 2p": 57, "Mn 3d": 39, "the rest": 4}, "states_at_the_fermi_level_per_eV_per_atom_of_its_element": {"Mn 3d": 1.34, "O 2p": 0.49}}, "structure": {"cell": {"a": 6.298, "c": 23.663}, "sites": [["Fr", "3a", 0, 0, 0], ["Fr", "6c", 0, 0, 0.2068], ["Mn", "6c", 0, 0, 0.4095], ["O", "6c", 0, 0, 0.3414], ["O", "18h", 0.1401, 0.8599, 0.5676]], "relaxed_in": "r²SCAN+U (U = 1.7 eV on Mn)", "starting_structure": "a guess, made by putting other elements into another crystal's structure, with its cell estimated from like compounds, by learned potentials and a fit to DFT's volumes"}, "ground_state": {"method": "r²SCAN+U", "program": "our DFT code", "energy_above_hull_meV_per_atom": 27, "magnetic_order": "ferromagnetic", "kind_of_order_is_decided_in_this_method": false}, "notes_on_the_results": {"notes": ["Within 1.5 eV of the Fermi level the density of states, per eV and atom and averaged over about 0.1 eV, is highest (0.61) at the upper end of that range. Unaveraged, it is under 0.002, as in a gap or a very light band, from about −1.93 to −0.23 eV.", "The remaining notes are on the crystal's structure and ground state.", "The magnetic order is undecided, since the lowest states are too close to rank with confidence.", "In its magnetic order, a distortion strains the crystal by up to 0.5% and shifts atoms by up to 0.03 Å, which is averaged out in the structure that is given.", "The electrons with a U may settle in several states, and this is the lowest that a search found in this cell.", "The crystal comes out as a metal with its U, which suits insulators: a U favours moments, and an order of charges or orbitals that would open a gap can be missed."]}, "run_times": {"this_property": ["Our DFT code, r²SCAN+U single point with density of states (13 atoms, 245 k-points, 1,521-point k-mesh for the density of states, spin-polarised): 4.4 min on 16 vCPUs (Intel Xeon)."]}}